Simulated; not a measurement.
{"formula": "CaLa2NiPt8", "space_group": "R-3m", "property": "electric field gradients and quadrupole couplings", "method": {"name": "r²SCAN", "program": "our DFT code", "known_error": "These runs use our DFT code's usual PAW data, as the ground state did."}, "notes": ["The gradients are for atoms at rest. Vzz is the tensor's principal value of largest size. A coupling is the size of eQVzz/h, for the isotope's tabulated quadrupole moment Q (Stone, IAEA, INDC(NDS)-0833, 2021). A site's number counts its element's sites in the structure's order.", "Spin–orbit coupling is left out, which can move the gradients at and beside Pt. In our tests it moved some heavy elements' by next to nothing, and Bi's in Bi₂Se₃ by over half.", "The gradients are those of the magnetic state, whose order, uneven filling of the orbitals or slight distortion can give a site a gradient or an asymmetry that the structure's symmetry forbids. Where it makes a site's atoms differ, the largest is given. An NQR line leaves out the hyperfine field of that order, which would split it.", "The remaining notes are on the crystal's structure and ground state.", "r²SCAN can give a metal moments that are too large, or that the real one lacks, and can choose the wrong order."], "caution": "Some of these results are doubtful; see the notes after them.", "structure": {"cell": {"a": 5.443, "c": 26.235}, "sites": [["Ca", "3a", 0, 0, 0], ["La", "6c", 0, 0, 0.139], ["Ni", "3b", 0, 0, 0.5], ["Pt", "6c", 0, 0, 0.3322], ["Pt", "18h", 0.1664, 0.8336, 0.2471]], "relaxed_in": "r²SCAN", "starting_structure": "a calculated one from the Open Quantum Materials Database"}, "values": {"sites": {"Ca": {"Vzz_1e21_V_per_m2": 4.37, "asymmetry": 0.0, "isotope": "43Ca", "quadrupole_coupling_size_MHz": 4.31, "highest_NQR_line_MHz": 0.924}, "La": {"Vzz_1e21_V_per_m2": null}, "Ni": {"Vzz_1e21_V_per_m2": -1.47, "asymmetry": 0.0, "isotope": "61Ni", "quadrupole_coupling_size_MHz": 5.76, "highest_NQR_line_MHz": 2.88}, "Pt1": {"Vzz_1e21_V_per_m2": -9.88, "asymmetry": 0.0, "Vzz_axis": "along c"}, "Pt2": {"Vzz_1e21_V_per_m2": -24.8, "asymmetry": 0.73, "Vzz_axis": "at 45° to its shortest bond (to Ni)"}}}, "ground_state": {"method": "r²SCAN", "program": "our DFT code", "energy_above_hull_meV_per_atom": 94, "magnetic_order": "ferromagnetic", "kind_of_order_is_decided_in_this_method": false}, "notes_on_the_results": {"notes": ["In 10²¹ V/m², Vzz comes out as +0.17 (asymmetry 0.00) at La. That isn't given as a value, since it changes much with the k-points.", "By Löwdin's projections in our DFT code, Pt1's d orbitals hold 9.12 electrons, and dxy + dx²−y² − (dxz + dyz)/2 − dz² is +0.22, with z along the axis of Vzz; Pt2's d orbitals hold 8.97 electrons, and dxy + dx²−y² − (dxz + dyz)/2 − dz² is +0.11, with z along the axis of Vzz. These counts move charge from anions to cations, so they compare only between sites with like neighbours, and to about 0.03 electron. A positive imbalance makes Vzz more positive, but uneven p orbitals, which aren't counted, often outweigh it.", "The gradient at Pt1 and Pt2 is what is left of large parts that cancel.", "The gradient at Ni is less sure than the known error says. In our repeats of gradients over 0.3 × 10²¹ V/m² that passed our other checks, our DFT code's and VASP's sizes differed by over a quarter at 17 of 48 sites of Ni, against 4% of the sites of most other elements.", "At Ca and Ni, a coarser mesh of k-points may change the gradient by up to a quarter, or by 0.04 × 10²¹ V/m² where it is small.", "We haven't compared a gradient at Pt1 and Pt2 with measurement, so the known error doesn't cover it.", "The remaining notes are on the crystal's structure and ground state.", "The magnetic order is undecided, since the lowest states are too close to rank with confidence."]}, "run_times": {"this_property": ["Our DFT code, r²SCAN single point with electric field gradients (12 atoms, 864 k-points, spin-polarised): 93 s on 16 vCPUs (Intel Xeon).", "Our DFT code, r²SCAN single point with electric field gradients on a coarser k-mesh as a check (12 atoms, 500 k-points, spin-polarised): 3.9 min on 4 vCPUs (Intel Xeon).", "Our DFT code, r²SCAN single point (12 atoms, 512 k-points, spin-polarised): 94 s on 16 vCPUs (Intel Xeon).", "Together these used 65 vCPU-minutes."]}}